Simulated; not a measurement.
{"formula": "CaV2O6", "space_group": "C2/m", "property": "the gap in a hybrid whose exact exchange follows the crystal's screening at every distance", "method": {"name": "a range-separated dielectric-dependent hybrid, starting from the crystal as relaxed in r²SCAN", "program": "dft", "run_in": "DD-RSH-CAM", "in_general": "DD-RSH-CAM (Chen et al., 2018, Phys. Rev. Materials 2, 073803) has full exact exchange at short range, and at long range a share 1/ε∞, by r²SCAN. Elements beyond Ni bring spin–orbit coupling, except beside some lanthanides. Zero-point motion is omitted. On 37 semiconductors without O or Cu, at measured cells, its mean error was 0.16 eV, and plain HSE06's 0.22. Many oxides' gaps are 0.5 to 1 eV too wide. The DFT code gives the permittivity, the screening and the levels. Our own scripts fit the range, and find the band edges, taking levels between the k-mesh's points from a like hybrid of shorter range.", "caveats": ["Where a band edge is made of d levels whose shell isn't full, DD-RSH-CAM's gap can be far too wide: by 1 to 3 eV in the monoxides from MnO to NiO (Liu et al., 2020, J. Phys.: Condens. Matter 32, 015502). In our tests it is 0.7 eV too wide in TiO₂, whose shell is empty, and in LiCoO₂, whose cobalt has no moment, it is 6.5 eV where HSE06 gives 4.2."]}, "notes": ["The DFT code calculated the crystal as relaxed in r²SCAN, with no atom moved, and made its orbitals self-consistent in the dielectric-dependent hybrid DD-RSH-CAM. Here its share of exact exchange falls from 100% at short range to 26.7% at long range, and the rest is PBE's. The share is half way down when two electrons are 0.36 Å apart.", "Where a band edge is made of d levels whose shell isn't full, DD-RSH-CAM's gap can be far too wide: by 1 to 3 eV in the monoxides from MnO to NiO (Liu et al., 2020, J. Phys.: Condens. Matter 32, 015502). In our tests it is 0.7 eV too wide in TiO₂, whose shell is empty, and in LiCoO₂, whose cobalt has no moment, it is 6.5 eV where HSE06 gives 4.2."], "values": {"band_gap_by_DD-RSH-CAM_in_eV": 6.41, "excess_of_the_least_direct_gap_over_the_band_gap_by_DD-RSH-CAM_in_eV": 0.03, "electronic_permittivity_by_r²SCAN": 3.74, "inverse_range_of_the_screening_in_Å⁻¹": 1.33}, "structure": {"cell": {"a": 10.114, "b": 3.636, "c": 7.131, "beta": 103.5}, "sites": [["Ca", "2a", 0, 0, 0], ["V", "4i", 0.2362, 0, 0.6712], ["O", "4i", 0.0902, 0, 0.7284], ["O", "4i", 0.246, 0, 0.3964], ["O", "4i", 0.3601, 0, 0.874]], "relaxed_in": "r²SCAN", "starting_structure": "a calculated one from the Materials Project"}, "notes_on_the_results": {"notes": ["The share at long range is the inverse of the electronic permittivity, which by perturbation theory in r²SCAN is 3.74, the mean of the principal values 3.33, 3.60 and 4.30.", "The inverse range, μ = 1.33 Å⁻¹, is fitted to the screening, as calculated at 538 wavevectors in the random-phase approximation on r²SCAN's bands.", "Band gap in DD-RSH-CAM, without spin–orbit coupling: 6.41 eV, indirect, from the zone-boundary point k = (1, 0, 0) to the zone-boundary point k = (0.5, 0.5, 0). The least direct gap is 6.44 eV, at the zone-boundary point k = (1, 0, 0). Here k is in the reciprocal axes of the conventional cell."]}, "run_times": {"this_calculation": ["r²SCAN DFPT permittivity and Born charges with their ground state (9 atoms, 100 k-points, 100-point k-mesh for the density and further k-points of its own for the field's response): 8 s on 16 vCPUs (AMD EPYC).", "RPA@r²SCAN dielectric matrix at one q-point with its ground state (9 atoms, 9 k-points, 1,145 empty bands, 150 eV screening cutoff): 27 s on 16 vCPUs (Intel Xeon).", "DD-RSH-CAM single point (9 atoms, 50 k-points): 37 s on 16 vCPUs (Intel Xeon).", "DD-RSH-CAM's screened stand-in single point with band energies (9 atoms, 50 k-points, bands at 6 k-points): 78 s on 16 vCPUs (AMD EPYC).", "Together these used 40 vCPU-minutes."]}}